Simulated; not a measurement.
{"formula": "NaGdCu2F8", "space_group": "I422", "property": "band gap", "method": {"name": "HSE06, without phonons or spin–orbit coupling", "program": "dft", "known_error": "In our tests on 44 magnetic insulators of 3d metals, HSE06 missed the measured gap, mostly an edge of absorption, by 0.7 eV on average, and was usually too wide."}, "notes": ["The least direct gap is taken within one spin.", "Excitations within a partly filled d shell can absorb light far below this gap.", "HSE06 with spin–orbit coupling isn't set up here for magnets.", "Coordinates of k are in the reciprocal axes of the conventional cell.", "The remaining notes are on the crystal's structure and ground state.", "r²SCAN can choose the wrong magnetic order, or give one to a crystal that really has none."], "caution": "The crystal's structure or ground state is in some doubt; see the notes after the results.", "structure": {"cell": {"a": 5.396, "c": 10.324}, "sites": [["Na", "2a", 0, 0, 0], ["Gd", "2b", 0, 0, 0.5], ["Cu", "4d", 0, 0.5, 0.25], ["F", "16k", 0.1711, 0.3147, 0.6227]], "relaxed_in": "r²SCAN", "starting_structure": "a calculated one from the Materials Project"}, "values": {"band_gap_eV": 5.26, "gap_type": "between opposite spins", "valence_top_at": "zone-boundary point k = (0.5, 0.5, 0)", "conduction_bottom_at": "zone-boundary point k = (0.5, 0.5, 0)", "least_direct_gap_eV": 5.57, "least_direct_gap_at": "zone-boundary point k = (0.5, 0.5, 0)", "band_gap_with_spin_orbit_eV": null}, "ground_state": {"method": "r²SCAN", "program": "dft", "energy_above_hull_meV_per_atom": 0, "band_gap_eV": 2.12, "magnetic_order": "ferrimagnetic", "kind_of_order_is_decided_in_this_method": false}, "notes_on_the_results": {"notes": ["The valence top is in the minority spin, and the conduction bottom in the other.", "The remaining notes are on the crystal's structure and ground state.", "The magnetic order is undecided, since the lowest states are too close to rank with confidence.", "The gap depends on the order: in r²SCAN and on the same k-points, another state, with opposed spins and no net moment, has a gap that is 0.20 eV wider."]}, "run_times": {"this_property": ["HSE06 single point with band energies (12 atoms, 75 k-points, bands at 4 k-points, spin-polarised): 41 s on 16 vCPUs (Intel Xeon)."]}}